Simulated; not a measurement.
{"formula": "AcWN3", "space_group": "R3c", "property": "electric field gradients and quadrupole couplings", "method": {"name": "r²SCAN", "program": "dft", "known_error": "In our tests on 74 crystals, 83 quadrupole couplings of various elements lay typically 10% from the measured ones, and within 25% four times in five, though small ones can be far off."}, "notes": ["The gradients are for atoms at rest. Vzz is the tensor's principal value of largest size. A coupling is the size of eQVzz/h, for the isotope's tabulated quadrupole moment Q (Stone, IAEA, INDC(NDS)-0833, 2021).", "Spin–orbit coupling is left out, which can move the gradients at and beside W. In our tests it moved some heavy elements' by next to nothing, and Bi's in Bi₂Se₃ by over half.", "We haven't compared a gradient at Ac and W with measurement, so the known error doesn't cover it.", "The remaining notes are on the crystal's structure and ground state.", "The gap in r²SCAN is typically 20 to 30% too narrow, by our tests.", "With spin–orbit coupling a gap in r²SCAN is usually too narrow, so it needn't be nearer the real one than the gap without."], "caution": "The crystal's structure or ground state is in some doubt; see the notes after the results.", "structure": {"cell": {"a": 5.755, "c": 14.215}, "sites": [["Ac", "6a", 0, 0, 0], ["W", "6a", 0, 0, 0.2453], ["N", "18b", -0.0008, 0.4827, 0.0171]], "relaxed_in": "r²SCAN", "starting_structure": "a guess, made by putting other elements into another crystal's structure, and relaxing or resizing it with learned potentials"}, "values": {"sites": {"Ac": {"Vzz_1e21_V_per_m2": 2.27, "asymmetry": 0.0}, "W": {"Vzz_1e21_V_per_m2": 15.2, "asymmetry": 0.0}, "N": {"Vzz_1e21_V_per_m2": -1.13, "asymmetry": 0.55, "Vzz_axis": "at right angles to c", "isotope": "14N", "quadrupole_coupling_size_MHz": 0.56, "highest_NQR_line_MHz": 0.497}}}, "ground_state": {"method": "r²SCAN", "program": "dft", "energy_above_hull_meV_per_atom": 0, "magnetic_order": "none"}, "notes_on_the_results": {"notes": ["By Löwdin's projections, N's p orbital along the axis of Vzz holds 1.39 electrons, and the two across it 1.36 each on average. These counts move charge from anions to cations, so they compare only between sites with like neighbours, and to about 0.03 electron. In our tests an imbalance of under 0.2 electron followed the gradient poorly.", "The remaining notes are on the crystal's structure and ground state.", "Learned potentials relaxed some other structures of this formula and put them higher, and DFT didn't calculate them, so one may still be lower."]}, "run_times": {"this_property": ["r²SCAN single point with electric field gradients (10 atoms, 7×7×7 k-mesh): 19 s on 4 vCPUs (Intel Xeon).", "r²SCAN single point (10 atoms, 7×7×7 k-mesh): 24 s on 4 vCPUs (Intel Xeon).", "Together these used 2.9 vCPU-minutes."]}}